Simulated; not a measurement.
{"formula": "La2Ni4AgSn3", "space_group": "P-4m2", "property": "optical response and colour of a metal", "method": {"name": "r²SCAN", "program": "dft", "known_error": "In our tests on 21 metals, its reflectance near 633 nm missed the measured one by 4 percentage points in the median, but by 19 to 28 in copper, TiN and AuAl₂, and in an earlier test by 38 in VN."}, "notes": ["The spectrum is that of independent particles, without local fields or spin–orbit coupling. The free electrons' damping isn't calculated, but taken as 0.1 eV. The transitions between bands are smeared by 0.1 eV, and their lifetimes, which would smooth peaks and dips, are left out.", "A reflectance is a flat surface's at normal incidence, and the colour is that of its mirror reflection in daylight. They and ε are means over polarisations. The film is free-standing and has that mean ε, and the sunlight is AM1.5G. The sphere is far smaller than the wavelength, and a value for a range is a mean over photon energy.", "r²SCAN misplaces the f levels of La, so the transitions from or to them are unreliable.", "The lowest plasmon is taken as the first energy at which ε₁ rises through zero with an ε₂ under 2, or under 5 if that zero is sharp. The strongest peak of energy loss can lie far higher. Over 8 eV ε₁ often grazes zero, so the plasmon can be many eV wide, and another zero could have counted. Its energy hasn't been tested against measurement."], "structure": {"cell": {"a": 4.456, "c": 10.07}, "sites": [["La", "2g", 0, 0.5, 0.2452], ["Ni", "1a", 0, 0, 0], ["Ni", "1b", 0.5, 0.5, 0], ["Ni", "2g", 0, 0.5, 0.6283], ["Ag", "1c", 0.5, 0.5, 0.5], ["Sn", "1d", 0, 0, 0.5], ["Sn", "2g", 0, 0.5, 0.8765]], "relaxed_in": "r²SCAN", "starting_structure": "a calculated one from the Alexandria database"}, "values": {"unscreened_plasma_energy_of_free_electrons_eV": 3.78, "least_unscreened_plasma_energy_over_polarisations_eV": 2.82, "polarisation_of_plasmon_and_onset": "across c", "lowest_plasmon_eV": 12.79, "interband_onset_eV": null, "reflectance_percent": {"450 nm": 43, "550 nm": 46, "633 nm": 53, "650 nm": 54}, "permittivity_at_633_nm": {"ε1": -3.0, "ε2": 14}, "interband_ε2": {"0.5 eV": 62, "0.75 eV": 30, "1 eV": 22, "1.25 eV": 19, "1.5 eV": 19, "2 eV": 14, "3 eV": 9.0, "5 eV": 7.7}, "plasmonic_quality_−ε1/ε2_at_633_nm": 0.21, "colour_CIELAB": {"L*": 75, "a*": 5, "b*": 5, "C*": 7}, "sunlight_absorbed_by_an_opaque_piece_percent": 44, "daylight_through_a_10_nm_film_percent": 36, "width_of_hyperbolic_range_eV": 0.0, "absorption_of_a_small_sphere_in_water_um2_per_um3": {"400 to 700 nm": 22, "700 to 1350 nm": 6.9}, "mean_interband_ε2_from_800_to_2500_nm": 26}, "ground_state": {"method": "r²SCAN", "program": "dft", "energy_above_hull_meV_per_atom": 51, "magnetic_order": "none"}, "notes_on_the_results": {"notes": ["The free electrons' plasma energy is 3.78 eV (4.2 across c and 2.8 along c). The plasmon is given for light polarised across c, where the crystal conducts best. That polarisation's ε₁ first rises through zero at 1.33 eV, but with an ε₂ of 18 that is too damped to count as a plasmon. The lowest zero that is sharp, or has little loss, is the plasmon at 12.79 eV.", "Up to 8 eV, the mean ε₂ of the transitions between bands has local peaks of 10 at 3.7 eV and 8.2 at 6.0 eV. For light polarised across c, the ε₂ of the transitions between bands is already over 1 at 0.3 eV, the lowest energy that is looked at, so no onset is given. A clear window, in which it stays under 1 just above the plasmon, is looked for only where the plasmon lies under 5 eV.", "Between 0.5 and 5 eV, a small sphere of it in water absorbs with its most prominent peak at 3.12 eV, where its cross-section for each volume is 33 μm² per μm³ and ε is 0.03 + 7.9i for the polarisation that absorbs most. By 5 eV that cross-section has risen further, to 62. The sphere's plasmon needs ε₁ near −3.5 and a small ε₂.", "From 3.96 eV to 4.85 eV, ε₁ is negative for one polarisation and positive for another, and that is the widest of several such stretches. But to count as hyperbolic it has to be larger in size than ε₂ in both, and no such range is 0.05 eV wide. Within that stretch it comes nearest at 4.01 eV, where ε is 0.40 + 9.4i across c and −0.55 + 11i along c."]}, "run_times": {"this_property": ["r²SCAN single point with independent-particle optics (10 atoms, 294 k-points, 147-point k-mesh for the optics, 183 bands, k·p interpolation between the k-points): 2.0 min on 4 vCPUs (AMD EPYC)."]}}